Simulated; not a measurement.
{"series": "Capture at the (+1/0) level of Li_Zn in crystalline InGaZnO₄, with Ga and Zn ordered in rows, alone and with a neighbouring defect", "what_changes": "the neighbour", "about": "These values are gathered from the members' own records, and the series may have further members that aren't given here. A pair of members is compared in the methods that have both. The methods disagree on it if two put it in opposite orders, each by more than any stated margin, and it's otherwise too close to tell if one is within that margin. Signs are counted likewise. A percentage is null where the mean size is within the margin. Agreement between methods doesn't show that they're right.", "quantities": [{"quantity": "the level above the valence band, in eV", "methods_and_checks": ["DFT, in supercells of 120 to 224 sites, with the screened hybrid HSE06, r²SCAN with 1/ε∞ of exact exchange (DD-r²SCAN), the middle-range hybrid HISS and plain r²SCAN. Each has its own band edges and its own curves, along the line between the two charges' minima. A small v is a vacancy. HSE06's levels passed their lab check, missing 55 measured ones, mostly in Si, Ge and GaN, by 0.13 eV on average (10% of the gap), while HISS's and r²SCAN's failed it. HSE06's differences within a host missed by 0.14 eV, nearly their own mean size, its only three in oxides were about 0.4 eV too shallow, and no gate oxide or silicon nitride was checked."], "members": [{"member": "Li_Zn", "note": "Its own record has further notes."}, {"member": "Li_Zn–v_Ga", "note": "Its own record has further notes.", "HSE06": 0.88}, {"member": "Li_Zn–v_In", "note": "It lies on site 2 of In's 2 kinds (6 O at a mean 2.19 Å in the crystal). Its own record has further notes. The search for starts, in HSE06 or r²SCAN, met a state well under its own lowest Li_Zn–v_In(+1), at this charge or another, in which the host had rearranged further or another defect had formed. That state wasn't taken as a start.", "HSE06": 0.38, "DD-r²SCAN": 1.03, "HISS": 0.92}, {"member": "Li_Zn–v_O", "note": "It lies on site 4 of O's 4 kinds (3 In and 1 Zn at a mean 2.12 Å in the crystal). 0 is never the stable charge. Its own record has further notes. It's outside the gap in r²SCAN.", "HSE06": 2.87, "DD-r²SCAN": 3.45, "HISS": 3.59, "r²SCAN": 1.82}, {"member": "Li_Zn–H_i", "HSE06": 0.17, "DD-r²SCAN": 0.79, "HISS": 0.67}, {"member": "Li_Zn–Li_Zn", "note": "Its own record has further notes.", "DD-r²SCAN": 1.09, "HISS": 0.98}, {"member": "Li_Zn–N_O", "note": "It lies on site 3 of O's 4 kinds (2 Ga and 2 Zn at a mean 2.03 Å in the crystal). +1 is never the stable charge. 0 is never the stable charge.", "HSE06": 1.59, "DD-r²SCAN": 2.2, "HISS": 2.19}, {"member": "Li_Zn–F_i", "note": "Its own record has further notes. The search for starts, in HSE06 or r²SCAN, met a state well under its own lowest Li_Zn–F_i(0), at this charge or another, in which the host had rearranged further or another defect had formed. That state wasn't taken as a start.", "HSE06": 0.3, "DD-r²SCAN": 0.86}, {"member": "Li_Zn–Mg_Zn", "note": "Its own record has further notes.", "HSE06": 0.31, "DD-r²SCAN": 0.98, "HISS": 0.87}, {"member": "Al_Ga–Li_Zn", "note": "Its own record has further notes.", "DD-r²SCAN": 0.89, "HISS": 0.77}, {"member": "Al_Zn–Li_Zn", "DD-r²SCAN": 0.91, "HISS": 0.8}, {"member": "Li_Zn–Si_Ga", "DD-r²SCAN": 1.09, "HISS": 0.98}, {"member": "Li_Zn–Zn_Ga", "note": "Its own record has further notes. Its +1 is a form that was reached from a neighbouring charge, 0.31 eV (10% of the gap) under the search's, and other members may have such a form uncounted. It's outside the gap in r²SCAN."}, {"member": "Ga_Zn–Li_Zn", "HSE06": 0.27, "HISS": 0.82}, {"member": "Li_Zn–Sn_Ga", "note": "Its own record has further notes.", "DD-r²SCAN": 0.86}]}, {"quantity": "the mean of the two charges' relaxation energies, in eV", "methods_and_checks": ["DFT, in supercells of 120 to 224 sites, with the screened hybrid HSE06, r²SCAN with 1/ε∞ of exact exchange (DD-r²SCAN), the middle-range hybrid HISS and plain r²SCAN. Each has its own band edges and its own curves, along the line between the two charges' minima. A small v is a vacancy. These missed their lab check: 20 in HSE06, mostly in GaN, were too large by 0.17 eV on average (53% of their mean), as an offset and not a factor, though changes within a host were good to 28%."], "members": [{"member": "Li_Zn", "note": "Its own record has further notes. HSE06's, DD-r²SCAN's and HISS's rest on an extended curve."}, {"member": "Li_Zn–v_Ga", "note": "Its own record has further notes. In HSE06 Li_Zn–v_Ga(0) changes its electronic state on the way to the conduction band, probably as its remaining hole hops to the carrier's atom.", "HSE06": 0.95}, {"member": "Li_Zn–v_In", "note": "It lies on site 2 of In's 2 kinds (6 O at a mean 2.19 Å in the crystal). Its own record has further notes. HSE06's and DD-r²SCAN's rest on an extended curve.", "HSE06": 1.05, "HISS": 1.37}, {"member": "Li_Zn–v_O", "note": "It lies on site 4 of O's 4 kinds (3 In and 1 Zn at a mean 2.12 Å in the crystal). 0 is never the stable charge. Its own record has further notes. HSE06's, DD-r²SCAN's, HISS's and r²SCAN's rest on an extended curve.", "DD-r²SCAN": 1.01, "HISS": 1.08, "r²SCAN": 0.82}, {"member": "Li_Zn–H_i", "note": "HSE06's, DD-r²SCAN's and HISS's rest on an extended curve.", "HSE06": 0.99, "DD-r²SCAN": 1.17}, {"member": "Li_Zn–Li_Zn", "note": "Its own record has further notes. HSE06's, DD-r²SCAN's and HISS's rest on an extended curve.", "HSE06": 1.21, "DD-r²SCAN": 1.38, "HISS": 1.49}, {"member": "Li_Zn–N_O", "note": "It lies on site 3 of O's 4 kinds (2 Ga and 2 Zn at a mean 2.03 Å in the crystal). +1 is never the stable charge. 0 is never the stable charge. r²SCAN's rests on an extended curve.", "HSE06": 1.41, "DD-r²SCAN": 1.54, "HISS": 1.63, "r²SCAN": 1.12}, {"member": "Li_Zn–F_i", "note": "Its own record has further notes. HSE06's, DD-r²SCAN's and HISS's rest on an extended curve.", "HSE06": 1.05, "DD-r²SCAN": 1.27, "HISS": 1.41}, {"member": "Li_Zn–Mg_Zn", "note": "Its own record has further notes. HSE06's, DD-r²SCAN's and HISS's rest on an extended curve.", "DD-r²SCAN": 1.47, "HISS": 1.58}, {"member": "Al_Ga–Li_Zn", "note": "Its own record has further notes. HSE06's and DD-r²SCAN's rest on an extended curve.", "HISS": 1.27}, {"member": "Al_Zn–Li_Zn", "note": "HSE06's, DD-r²SCAN's and HISS's rest on an extended curve.", "HSE06": 1.34, "DD-r²SCAN": 1.47, "HISS": 1.59}, {"member": "Li_Zn–Si_Ga", "note": "HSE06's, DD-r²SCAN's and HISS's rest on an extended curve.", "HSE06": 1.35, "DD-r²SCAN": 1.5, "HISS": 1.6}, {"member": "Li_Zn–Zn_Ga", "note": "Its own record has further notes. Its +1 is a form that was reached from a neighbouring charge, 0.31 eV (10% of the gap) under the search's, and other members may have such a form uncounted. HSE06's, DD-r²SCAN's, HISS's and r²SCAN's rest on an extended curve."}, {"member": "Ga_Zn–Li_Zn", "note": "HSE06's, DD-r²SCAN's and HISS's rest on an extended curve.", "HSE06": 1.34, "DD-r²SCAN": 1.48, "HISS": 1.59}, {"member": "Li_Zn–Sn_Ga", "note": "Its own record has further notes. HSE06's, DD-r²SCAN's and HISS's rest on an extended curve.", "HSE06": 1.06, "DD-r²SCAN": 1.21, "HISS": 1.32}]}, {"quantity": "the classical barrier to capturing an electron, in eV, where the level is in the gap and the curves give one under 2.5", "methods_and_checks": ["DFT, in supercells of 120 to 224 sites, with the screened hybrid HSE06, r²SCAN with 1/ε∞ of exact exchange (DD-r²SCAN), the middle-range hybrid HISS and plain r²SCAN. Each has its own band edges and its own curves, along the line between the two charges' minima. A small v is a vacancy. These missed their lab check: half of 16 in HSE06 were 0.12 to 2.3 eV where the measured activation energy is under 0.09, so a high one doesn't show that the real capture is slow."], "members": [{"member": "Li_Zn", "note": "Its own record has further notes. HSE06's, DD-r²SCAN's and HISS's rest on an extended curve."}, {"member": "Li_Zn–v_Ga", "note": "Its own record has further notes. HSE06's rests on an extended curve. In HSE06 Li_Zn–v_Ga(0) changes its electronic state on the way to the conduction band, probably as its remaining hole hops to the carrier's atom."}, {"member": "Li_Zn–v_In", "note": "It lies on site 2 of In's 2 kinds (6 O at a mean 2.19 Å in the crystal). Its own record has further notes. HSE06's, DD-r²SCAN's and HISS's rest on an extended curve.", "DD-r²SCAN": 0.46}, {"member": "Li_Zn–v_O", "note": "It lies on site 4 of O's 4 kinds (3 In and 1 Zn at a mean 2.12 Å in the crystal). 0 is never the stable charge. Its own record has further notes. HSE06's and DD-r²SCAN's rest on an extended curve.", "DD-r²SCAN": 0.03, "HISS": 0.09}, {"member": "Li_Zn–H_i"}, {"member": "Li_Zn–Li_Zn", "note": "Its own record has further notes."}, {"member": "Li_Zn–N_O", "note": "It lies on site 3 of O's 4 kinds (2 Ga and 2 Zn at a mean 2.03 Å in the crystal). +1 is never the stable charge. 0 is never the stable charge.", "HSE06": 0.0, "HISS": 0.0, "r²SCAN": 0.0}, {"member": "Li_Zn–F_i", "note": "Its own record has further notes. HSE06's, DD-r²SCAN's and HISS's rest on an extended curve."}, {"member": "Li_Zn–Mg_Zn", "note": "Its own record has further notes. HSE06's, DD-r²SCAN's and HISS's rest on an extended curve."}, {"member": "Al_Ga–Li_Zn", "note": "Its own record has further notes. HSE06's, DD-r²SCAN's and HISS's rest on an extended curve."}, {"member": "Al_Zn–Li_Zn"}, {"member": "Li_Zn–Si_Ga"}, {"member": "Li_Zn–Zn_Ga", "note": "Its own record has further notes. Its +1 is a form that was reached from a neighbouring charge, 0.31 eV (10% of the gap) under the search's, and other members may have such a form uncounted."}, {"member": "Ga_Zn–Li_Zn"}, {"member": "Li_Zn–Sn_Ga", "note": "Its own record has further notes."}]}, {"quantity": "the classical barrier to capturing a hole, in eV, where the level is in the gap and the curves give one under 2.5", "methods_and_checks": ["DFT, in supercells of 120 to 224 sites, with the screened hybrid HSE06, r²SCAN with 1/ε∞ of exact exchange (DD-r²SCAN), the middle-range hybrid HISS and plain r²SCAN. Each has its own band edges and its own curves, along the line between the two charges' minima. A small v is a vacancy. These missed their lab check: half of 16 in HSE06 were 0.12 to 2.3 eV where the measured activation energy is under 0.09, so a high one doesn't show that the real capture is slow."], "members": [{"member": "Li_Zn", "note": "Its own record has further notes. HSE06's, DD-r²SCAN's and HISS's rest on an extended curve."}, {"member": "Li_Zn–v_Ga", "note": "Its own record has further notes. HSE06's rests on an extended curve.", "HSE06": 0.0}, {"member": "Li_Zn–v_In", "note": "It lies on site 2 of In's 2 kinds (6 O at a mean 2.19 Å in the crystal). Its own record has further notes. HSE06's, DD-r²SCAN's and HISS's rest on an extended curve.", "HSE06": 0.08, "DD-r²SCAN": 0.0, "HISS": 0.03}, {"member": "Li_Zn–v_O", "note": "It lies on site 4 of O's 4 kinds (3 In and 1 Zn at a mean 2.12 Å in the crystal). 0 is never the stable charge. Its own record has further notes."}, {"member": "Li_Zn–H_i", "note": "HSE06's, DD-r²SCAN's and HISS's rest on an extended curve.", "DD-r²SCAN": 0.02, "HISS": 0.06}, {"member": "Li_Zn–Li_Zn", "note": "Its own record has further notes. HSE06's, DD-r²SCAN's and HISS's rest on an extended curve.", "DD-r²SCAN": 0.02, "HISS": 0.06}, {"member": "Li_Zn–N_O", "note": "It lies on site 3 of O's 4 kinds (2 Ga and 2 Zn at a mean 2.03 Å in the crystal). +1 is never the stable charge. 0 is never the stable charge. HSE06's, DD-r²SCAN's and r²SCAN's rest on an extended curve.", "HSE06": 0.02}, {"member": "Li_Zn–F_i", "note": "Its own record has further notes. HSE06's, DD-r²SCAN's and HISS's rest on an extended curve."}, {"member": "Li_Zn–Mg_Zn", "note": "Its own record has further notes. HSE06's, DD-r²SCAN's and HISS's rest on an extended curve."}, {"member": "Al_Ga–Li_Zn", "note": "Its own record has further notes. DD-r²SCAN's and HISS's rest on an extended curve."}, {"member": "Al_Zn–Li_Zn", "note": "HSE06's, DD-r²SCAN's and HISS's rest on an extended curve.", "DD-r²SCAN": 0.06}, {"member": "Li_Zn–Si_Ga", "note": "HSE06's, DD-r²SCAN's and HISS's rest on an extended curve.", "DD-r²SCAN": 0.03, "HISS": 0.08}, {"member": "Li_Zn–Zn_Ga", "note": "Its own record has further notes. Its +1 is a form that was reached from a neighbouring charge, 0.31 eV (10% of the gap) under the search's, and other members may have such a form uncounted. HSE06's and DD-r²SCAN's rest on an extended curve."}, {"member": "Ga_Zn–Li_Zn", "note": "HSE06's, DD-r²SCAN's and HISS's rest on an extended curve.", "DD-r²SCAN": 0.06}, {"member": "Li_Zn–Sn_Ga", "note": "Its own record has further notes. HSE06's, DD-r²SCAN's and HISS's rest on an extended curve.", "HISS": 0.06}]}]}